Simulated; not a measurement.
{"formula": "Sr3Ni4Ge4", "space_group": "Immm", "property": "optical response and colour of a metal", "method": {"name": "r²SCAN", "program": "dft", "known_error": "In our tests on 21 metals, its reflectance near 633 nm missed the measured one by 4 percentage points in the median, but by 19 to 28 in copper, TiN and AuAl₂, and in an earlier test by 38 in VN."}, "notes": ["The spectrum is that of independent particles, without local fields or spin–orbit coupling. The free electrons' damping isn't calculated, but taken as 0.1 eV. The transitions between bands are smeared by 0.1 eV, and their lifetimes, which would smooth peaks and dips, are left out.", "A reflectance is a flat surface's at normal incidence, and the colour is that of its mirror reflection in daylight. They and ε are means over polarisations. The film is free-standing and has that mean ε, and the sunlight is AM1.5G. The sphere is far smaller than the wavelength, and a value for a range is a mean over photon energy.", "The lowest plasmon is taken as the first energy at which ε₁ rises through zero with an ε₂ under 2, or under 5 if that zero is sharp. The strongest peak of energy loss can lie far higher. Over 8 eV ε₁ often grazes zero, so the plasmon can be many eV wide, and another zero could have counted. Its energy hasn't been tested against measurement."], "structure": {"cell": {"a": 4.161, "b": 4.38, "c": 23.873}, "sites": [["Sr", "2a", 0, 0, 0], ["Sr", "4j", 0.5, 0, 0.149], ["Ni", "4i", 0, 0, 0.2481], ["Ni", "4j", 0.5, 0, 0.3981], ["Ge", "4i", 0, 0, 0.4473], ["Ge", "4j", 0.5, 0, 0.2968]], "relaxed_in": "r²SCAN", "starting_structure": "a calculated one from the Open Quantum Materials Database"}, "values": {"unscreened_plasma_energy_of_free_electrons_eV": 3.41, "least_unscreened_plasma_energy_over_polarisations_eV": 2.08, "polarisation_of_plasmon_and_onset": "along a", "lowest_plasmon_eV": 13.62, "interband_onset_eV": null, "reflectance_percent": {"450 nm": 44, "550 nm": 49, "633 nm": 56, "650 nm": 57}, "permittivity_at_633_nm": {"ε1": -3.5, "ε2": 9.9}, "interband_ε2": {"0.5 eV": 66, "0.75 eV": 34, "1 eV": 32, "1.25 eV": 21, "1.5 eV": 15, "2 eV": 9.6, "3 eV": 6.5, "5 eV": 6.2}, "plasmonic_quality_−ε1/ε2_at_633_nm": 0.35, "colour_CIELAB": {"L*": 76, "a*": 2, "b*": 7, "C*": 7}, "sunlight_absorbed_by_an_opaque_piece_percent": 44, "daylight_through_a_10_nm_film_percent": 42, "width_of_hyperbolic_range_eV": 0.0, "absorption_of_a_small_sphere_in_water_um2_per_um3": {"400 to 700 nm": 28, "700 to 1350 nm": 6.9}, "mean_interband_ε2_from_800_to_2500_nm": 30}, "ground_state": {"method": "r²SCAN", "program": "dft", "energy_above_hull_meV_per_atom": 58, "magnetic_order": "none"}, "notes_on_the_results": {"notes": ["The free electrons' plasma energy is 3.41 eV (4.3 along a, 3.4 along b and 2.1 along c). The plasmon is given for light polarised along a, where the crystal conducts best. That polarisation's ε₁ first rises through zero at 3.31 eV, but with an ε₂ of 5.4 that is too damped to count as a plasmon. The lowest zero that is sharp, or has little loss, is the plasmon at 13.62 eV.", "For light polarised along a, the ε₂ of the transitions between bands is already over 1 at 0.3 eV, the lowest energy that is looked at, so no onset is given. A clear window, in which it stays under 1 just above the plasmon, is looked for only where the plasmon lies under 5 eV.", "At 633 nm, by axis, ε is −6.6 + 9.9i along a, 6.0 + 11i along b and −10 + 8.6i along c. Depending on the polarisation, it reflects 60% along a, 39% along b and 70% along c, a contrast of 31 points.", "The absorption of a small sphere of it in water has no strong, clear peak between 0.5 and 5 eV, but rises to 65 μm² per μm³ by 5 eV. The sphere's plasmon needs ε₁ near −3.5 and a small ε₂.", "From 4.48 eV to 6.14 eV, ε₁ is negative for one polarisation and positive for another, and that is the widest of several such stretches. But to count as hyperbolic it has to be larger in size than ε₂ in both, and no such range is 0.05 eV wide. Within that stretch it comes nearest at 4.92 eV, where ε is −1.0 + 5.4i along a, 1.3 + 7.3i along b and 1.3 + 7.0i along c."]}, "run_times": {"this_property": ["r²SCAN single point with independent-particle optics (11 atoms, 288 k-points, 181 bands, k·p interpolation between the k-points): 3.4 min on 4 vCPUs (AMD EPYC)."]}}